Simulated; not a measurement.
{"property": "XPS core-level shifts at a defect", "host": "silicon", "formula": "Si", "space_group": "Fd-3m", "defect": "N on a site of Si next to an interstitial O", "symbol": "N_Si–O_i(+1)", "charge": 1, "series": ["Core-level shifts of O in silicon", "Core-level shifts of N in silicon", "Core-level shifts of the host's atoms around a guest on a site of Si next to an interstitial O in silicon"], "method": "Every value is calculated by DFT, and not measured, in the plane-wave PAW program VASP 6.6.1. The cell has 216 sites, on a lattice from r²SCAN in our DFT code, with one mean-value k-point, a cutoff of 410 eV and the PAW files N, O and Si_GW. The start is the lowest state of this charge in an earlier search of many sites, shapes and spins, in r²SCAN and HSE06. Its relaxation is in the meta-GGA r²SCAN, as a closed shell. That state's bonds, charges and core levels are used to choose at most three atoms, within 5.5 Å of the defect. On that structure, r²SCAN, the screened hybrid HSE06 and the GGA PBEsol give each one's binding energy as the difference of two total energies (ΔSCF), without and with a whole core hole. Its electron leaves the cell, the valence electrons relax, and the atoms and the other core electrons are held. The hole has no spin, and there is no spin–orbit coupling. Such an energy holds a constant of the PAW file, so only its shift is given, from a reference in the same supercell. Our own code aligns each cell with the perfect one by its far atoms' core levels, and takes out the potential of a charged defect's images, as Kumagai and Oba's point charges (Phys. Rev. B 89, 195205) in the crystal's calculated static permittivity. The warm-ups start from neutral atoms' density, which in a charged cell draws a harmless warning from VASP's mixer (BRMIX).", "definitions": "A positive shift is to a higher binding energy. It's that between two peaks of one sample, with one Fermi level, in the limit of few defects. A defect that moves the Fermi level also moves all the peaks together, which isn't counted. A charged defect's own potential is counted, with no screening by free carriers or by a nearby defect of the other sign. The initial-state part is from the Kohn–Sham core level in the ground state, and the screening part is the rest, which is negative where the electrons screen the hole better than at the reference. The final state is the one that an SCF with a closed shell reached, and there are no satellites, widths or intensities. Few atoms lie beside a dilute defect, so a shift doesn't show that its peak could be seen. A small v is a vacancy.", "lab_check": "This method missed its lab check, whose mark was a mean miss of 25%. On 36 shifts of a host's atom with one or two known bonds changed, r²SCAN's mean miss was 0.63 eV, or 56% of the measured shifts' mean size (59% in HSE06 and 52% in PBEsol). Of the 34 that were measured at 0.3 eV or more, it gave 33 the right sign and 1 almost no shift, but it gave the smaller shift of Si–H in silicon the wrong sign. All are lines of O, C, Si, Ge or As, so no metal's line was checked, and none was measured at a lone defect in a bulk crystal. They are of the same bond at a surface, at an interface or in a film, where its strain, screening and charge differ. Our shift was too large in 13 of the 14 where our defect was charged (mostly O–H), and too small in 15 of the 22 where it was neutral. On 6 shifts between two forms of a guest, mostly in heavily doped or implanted samples, r²SCAN's mean miss was 2.55 eV (89%), with every sign right. Most of that miss is from two shifts in SiO₂ between forms of opposite charge, which it made about 2.5 times too large.", "known_error": "In our tests in r²SCAN, a cell about twice as large moved 35 shifts at 16 charged defects by a mean 0.02 eV (1.5% of their mean size) and at most 0.08, and 12 shifts at 6 neutral ones by a mean 0.04 eV (6%) and at most 0.15, at a deep defect in silicon. A cutoff of 600 eV with harder PAW files for the light elements moved 20 shifts by a mean 0.01 eV (0.7%). Like atoms' core levels in the perfect cells differ by up to 0.04 eV, and mostly by under 0.01, so a shift of under 0.1 eV means little. Searching 61 defects again, with three times the random moves, found a lower state at 7 of their 183 stable charges (4%).", "notes": ["With one k-point, atoms that should be alike beside a deep defect in silicon can differ in their places and shifts, and the most shifted of them is the one given. ", "In our tests on a few gas molecules, the frozen core of this PAW file for Si made Si 2p shifts about 10% larger than all-electron ΔSCF's in PySCF with bonds to F or Cl, and about 20% with bonds to O."], "lines": [{"line": "O 1s", "atom": "O1", "which": "the defect's own O", "neighbours_in_r²SCAN": "2 Si at 1.61 to 1.65 Å", "against": "the line of O_i(0) in the same crystal", "shift_eV": {"r²SCAN": 0.67, "HSE06": 0.69, "PBEsol": 0.63}, "agreement_between_methods": "The three methods agree on the sign. They span 0.06 eV, or 9% of their mean size.", "parts_in_r²SCAN_eV": {"initial_state": 0.72, "screening": -0.05}, "alignment_and_images_included_in_r²SCAN_eV": 0.18, "reference_sites_in_r²SCAN": [{"neighbours": "2 Si at 1.61 Å"}]}, {"line": "N 1s", "atom": "N2", "which": "the defect's own N", "neighbours_in_r²SCAN": "4 Si at 1.93 to 2.08 Å", "against": "the line of N_Si(-1) in the same crystal", "note": "With the hole the lowest empty level lies only 0.16 eV in r²SCAN and 0.05 eV in PBEsol above the highest filled one, at this k-point, and the far atoms feel only part of the charge that they do of a hole in the perfect crystal (59% in PBEsol). So some charge may have fallen towards that hole, or another final state may lie close by, and this shift is less sure.", "shift_eV": {"r²SCAN": 2.08, "HSE06": 2.17, "PBEsol": 1.88}, "agreement_between_methods": "The three methods agree on the sign. They span 0.29 eV, or 14% of their mean size.", "parts_in_r²SCAN_eV": {"initial_state": 2.32, "screening": -0.24}, "alignment_and_images_included_in_r²SCAN_eV": 0.43, "reference_sites_in_r²SCAN": [{"neighbours": "3 Si at 1.83 Å"}]}, {"line": "Si 2p", "atom": "Si3", "which": "the Si whose bonds the defect changes most, or one of several such, which is on or near a site of its own, 1.6 Å from the nearest part of the defect", "neighbours_in_r²SCAN": "1 O at 1.61 Å, 1 N at 1.93 Å and 2 Si at 2.40 Å", "against": "the line of Si in the perfect crystal", "note": "With the hole the lowest empty level lies only 0.16 eV in PBEsol above the highest filled one, at this k-point. So some charge may have fallen towards that hole, or another final state may lie close by, and this shift is less sure.", "shift_eV": {"r²SCAN": 2.06, "HSE06": 2.08, "PBEsol": 1.85}, "agreement_between_methods": "The three methods agree on the sign. They span 0.23 eV, or 12% of their mean size.", "parts_in_r²SCAN_eV": {"initial_state": 1.68, "screening": 0.38}, "alignment_and_images_included_in_r²SCAN_eV": 0.19, "reference_sites_in_r²SCAN": [{"neighbours": "4 Si at 2.36 Å"}]}], "structure_in_r²SCAN": {"shape": "One O lies between the sites, with 2 Si at 1.61 to 1.65 Å. One N lies on a 4-fold site of Si, with 4 Si at 1.93 to 2.08 Å. Those two atoms are 2.66 Å apart. Of the host's other atoms, these have drawn apart: Si–Si from 2.36 to 3.18 Å.", "largest_force_eV_per_Å": 0.03, "nearest_and_most_shifted_atoms": {"columns": "atom, x, y and z (Å from the defect's middle), and initial-state shift (eV; N 1s, O 1s and Si 2p) from its own site in the perfect crystal, or for one of the defect's own atoms from its reference", "rows": ["O1 0.944 0.069 -0.934 +0.72", "N2 -0.944 -0.069 0.934 +2.32", "Si3 0.105 1.168 -0.112 +1.68", "Si4 2.050 -0.419 -2.057 +0.66", "Si5 -2.083 1.042 2.075 +1.35", "Si6 0.324 -1.311 2.015 +1.54", "Si7 -2.025 -1.311 -0.334 +1.54", "Si8 3.370 -1.625 -0.578 +0.02", "Si9 0.568 -1.621 -3.377 +0.02", "Si10 1.775 2.540 0.929 +0.28", "Si11 -0.937 2.536 -1.786 +0.28", "Si12 1.816 -2.780 0.774 +0.44", "Si13 -0.784 -2.780 -1.824 +0.44", "Si14 3.260 1.187 -3.269 +0.11", "Si15 -3.520 2.511 0.827 +0.35", "Si16 -0.836 2.511 3.511 +0.35", "Si17 -3.488 -2.806 0.859 +0.40"]}, "references": {"N_Si(-1)": "One N lies 0.76 Å from a 4-fold site of Si, with 3 Si at 1.83 Å.", "O_i(0)": "One O lies between the sites, with 2 Si at 1.61 Å. Of the host's other atoms, these have drawn apart: Si–Si from 2.36 to 3.21 Å."}, "primitive_cell_Å": ["0.0000 2.7221 -2.7221", "-2.7221 -2.7221 0.0000", "0.0000 2.7221 2.7221"], "supercell_matrix": [[-3, -6, -3], [-3, 0, 3], [-3, 0, -3]], "nearest_image_Å": 16.3}, "run_times": ["r²SCAN relaxation in VASP, with core levels and a triplet's single point, 2 runs (216 to 217 atoms): 1,553 to 2,211 s each on 16 vCPUs (AMD EPYC).", "r²SCAN relaxation of the perfect cell in VASP, with core levels and Bader charges (216 atoms): 645 s on 16 vCPUs (AMD EPYC).", "r²SCAN relaxation in VASP, with core levels, a triplet's single point and Bader charges (217 atoms): 2,161 s on 16 vCPUs (AMD EPYC).", "r²SCAN single point in VASP, and its Bader charges in critic2 (216 atoms): 600 s on 16 vCPUs (AMD EPYC).", "r²SCAN single points without a core hole and with each, in VASP, from a semilocal warm-up, 4 runs (216 to 217 atoms): 970 to 3,279 s each on 16 vCPUs (AMD EPYC).", "HSE06 single point without a core hole, in VASP, from a semilocal warm-up, 4 runs (216 to 217 atoms): 1,399 to 2,324 s each on 16 vCPUs (AMD EPYC).", "HSE06 single point with a core hole, in VASP, from a semilocal warm-up, 6 runs (216 to 217 atoms): 1,311 to 2,279 s each on 16 vCPUs (AMD EPYC, Intel Xeon).", "PBEsol single points without a core hole and with each, in VASP, from a semilocal warm-up, 4 runs (216 to 217 atoms): 415 to 1,909 s each on 16 vCPUs (AMD EPYC).", "PBEsol single point without a core hole, in VASP, from a semilocal warm-up (216 atoms): 205 s on 16 vCPUs (AMD EPYC)."]}